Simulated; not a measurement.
{"formula": "Ca2Pd3Zn", "space_group": "R-3m", "property": "optical response and colour of a metal", "method": {"name": "r²SCAN", "program": "dft", "known_error": "In our tests on 21 metals, its reflectance near 633 nm missed the measured one by 4 percentage points in the median, but by 19 to 28 in copper, TiN and AuAl₂, and in an earlier test by 38 in VN."}, "notes": ["The spectrum is that of independent particles, without local fields or spin–orbit coupling. The free electrons' damping isn't calculated, but taken as 0.1 eV. The transitions between bands are smeared by 0.1 eV, and their lifetimes, which would smooth peaks and dips, are left out.", "A reflectance is a flat surface's at normal incidence, and the colour is that of its mirror reflection in daylight. They and ε are means over polarisations. The film is free-standing and has that mean ε, and the sunlight is AM1.5G. The sphere is far smaller than the wavelength, and a value for a range is a mean over photon energy.", "The lowest plasmon is taken as the first energy at which ε₁ rises through zero with an ε₂ under 2, or under 5 if that zero is sharp. The strongest peak of energy loss can lie far higher. Over 8 eV ε₁ often grazes zero, so the plasmon can be many eV wide, and another zero could have counted. Its energy hasn't been tested against measurement."], "structure": {"cell": {"a": 5.602, "c": 12.353}, "sites": [["Ca", "6c", 0, 0, 0.3724], ["Pd", "9d", 0.5, 0, 0.5], ["Zn", "3a", 0, 0, 0]], "relaxed_in": "r²SCAN", "starting_structure": "a calculated one from the Alexandria database"}, "values": {"unscreened_plasma_energy_of_free_electrons_eV": 4.36, "least_unscreened_plasma_energy_over_polarisations_eV": 3.96, "polarisation_of_plasmon_and_onset": "along c", "lowest_plasmon_eV": 9.1, "interband_onset_eV": null, "reflectance_percent": {"450 nm": 51, "550 nm": 56, "633 nm": 61, "650 nm": 63}, "permittivity_at_633_nm": {"ε1": -8.0, "ε2": 14}, "interband_ε2": {"0.5 eV": 35, "0.75 eV": 46, "1 eV": 34, "1.25 eV": 31, "1.5 eV": 29, "2 eV": 14, "3 eV": 9.8, "5 eV": 5.2}, "plasmonic_quality_−ε1/ε2_at_633_nm": 0.56, "colour_CIELAB": {"L*": 80, "a*": 2, "b*": 5, "C*": 5}, "sunlight_absorbed_by_an_opaque_piece_percent": 37, "daylight_through_a_10_nm_film_percent": 33, "width_of_hyperbolic_range_eV": 0.0, "absorption_of_a_small_sphere_in_water_um2_per_um3": {"400 to 700 nm": 23, "700 to 1350 nm": 4.3}, "mean_interband_ε2_from_800_to_2500_nm": 36}, "ground_state": {"method": "r²SCAN", "program": "dft", "energy_above_hull_meV_per_atom": 0, "magnetic_order": "none"}, "notes_on_the_results": {"notes": ["The free electrons' plasma energy is 4.36 eV (4.0 across c and 5.1 along c). The plasmon is given for light polarised along c, where the crystal conducts best. That polarisation's ε₁ first rises through zero at 2.36 eV, but with an ε₂ of 10 that is too damped to count as a plasmon. The lowest zero that is sharp, or has little loss, is the plasmon at 9.10 eV.", "Up to 8 eV, the mean ε₂ of the transitions between bands has a local peak of 46 at 0.7 eV. For light polarised along c, the ε₂ of the transitions between bands is already over 1 at 0.3 eV, the lowest energy that is looked at, so no onset is given. A clear window, in which it stays under 1 just above the plasmon, is looked for only where the plasmon lies under 5 eV.", "At 633 nm, depending on the polarisation, it reflects 64% across c and 55% along c, a contrast of 9 points.", "The absorption of a small sphere of it in water has no strong, clear peak between 0.5 and 5 eV, but rises to 76 μm² per μm³ by 5 eV. The sphere's plasmon needs ε₁ near −3.5 and a small ε₂.", "From 6.90 eV to 8 eV, the highest that is looked at, ε₁ is negative for one polarisation and positive for another, and that is the widest of several such stretches. But to count as hyperbolic it has to be larger in size than ε₂ in both, and no such range is 0.05 eV wide. Within that stretch it comes nearest at 7.16 eV, where ε is 0.51 + 2.4i across c and −1.1 + 2.3i along c."]}, "run_times": {"this_property": ["r²SCAN single point with independent-particle optics (6 atoms, 676 k-points, 338-point k-mesh for the optics, 103 bands, k·p interpolation between the k-points): 67 s on 4 vCPUs (AMD EPYC)."]}}